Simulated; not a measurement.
{"material": "amorphous SiO₂/largely crystalline HfO₂ with an oxide layer of 50% Gd and 50% Sm", "family": "dipole layers between amorphous silica and largely crystalline hafnia", "design": {"dopant": "Sm", "codopant": "Gd", "share": 50}, "added_cations_1e14_per_cm2": {"Gd": 3.63, "Sm": 3.63}, "method": "Learned potentials made this structure. NEP89 quenched the two films, and PET-MAD relaxed them, and then, with every mass set to 25 u, melted the middle of the stack at 5000 K, held it at 3200 K for 4.5 ps, cooled it to 1400 K in 9 ps and then to 100 K, and relaxed it. r²SCAN in VASP at 420 eV (PAW, Γ point, dipole correction) then relaxed it for up to 12 steps, towards 0.12 eV/Å. Atoms tagged 0 stayed where the potentials put them, and those tagged 2 moved as one body. A threshold shift is the vacuum step of a blank, which is the same stack with a layer of HfO₂, less this stack's. The learned potential is poor for open 4f shells, so it melted Y in place of Gd, and only the DFT relaxation tells the two apart. There Gd is trivalent, with its 4f electrons held in the core, so their levels are left out of the gap. The learned potential is poor for open 4f shells, so it melted Y in place of Sm, and only the DFT relaxation tells the two apart. There Sm is trivalent, with its 4f electrons held in the core, so their levels are left out of the gap. Our DFT code has no PAW file of Eu, Gd or Yb with 4f in the core, so VASP calculated these cells. The undoped ones are our DFT code's.", "check_against_measurements": "This method missed its check: for six elements, differences between mean shifts were 0.32 V off, where 0.25 was allowed and predicting no change gives 0.44. That supports a large change's direction, and not its size. The other quantities are unchecked. Measured with Gd alone, in other stacks: about −0.35 V from a cap of unknown dose, though +0.11 V without the gate's silicon overlayer (Caraveo-Frescas et al., Applied Physics Letters, 2012). No measured shift was compared for Sm.", "limits": "There is no silicon channel, gate metal or fixed charge, and the layer was put at the interface by hand. The potentials have no explicit long-range electrostatics. PET-MAD's energies favour large dipoles more than r²SCAN's do, so it probably exaggerates differences between layers. The slab's free faces can set its gap. The melt's height is fixed by an assumed volume for each oxide, which the added thickness mostly repeats.", "note": "This is one small glass. Its step scatters from glass to glass by 0.6 to 1.2 V, depending on the layer, so only the mean of many is a prediction. A state's shares are of its weight inside VASP's PAW spheres, and another division would give other shares.", "caution": "Some of these results are doubtful; see the notes after them.", "zero_of_the_shifts": "The blank only adds HfO₂ to HfO₂, which should shift nothing, yet its vacuum step lies 0.26 ± 0.05 V from that of the stack with no layer, for an unknown cause. So the zero of these shifts is unsure by about that much, and those from the blank were mostly more negative than the measured ones.", "threshold_shift_of_all_cells_V": {"mean": -0.564, "standard_error": 0.083, "cells": 127, "mean_from_the_stack_with_no_layer": -0.296}, "r2SCAN": {"vacuum_step_hafnia_less_silica_eV": -1.047, "slab_gap_eV": 3.958, "highest_filled_state_shares": {"Si": 0.0, "O": 0.88, "Hf": 0.02, "Gd": 0.09, "Sm": 0.0}, "lowest_empty_state_shares": {"Si": 0.0, "O": 0.14, "Hf": 0.86, "Gd": 0.0, "Sm": 0.0}, "threshold_shift_V": -0.806, "largest_force_left_eV_per_angstrom": 0.295, "dopants": {"Gd": {"effective_coordination_number": 5.19, "oxygen_bond_angstrom": 2.285, "share_of_its_oxygens_on_Si": 0.55, "share_of_its_oxygens_on_Hf": 0.45}, "Sm": {"effective_coordination_number": 4.7, "oxygen_bond_angstrom": 2.283, "share_of_its_oxygens_on_Si": 0.42, "share_of_its_oxygens_on_Hf": 0.53}}, "Si_O_Si_bridges": 41, "oxygens_on_one_Si": 14, "O_O_bonds": 0}, "structure_from_the_learned_potentials": {"cell_angstrom": [10.5, 10.5, 29.0], "elements": "Si Si Si O O O O O Si O O O O O O O O O Si O Si O O O Si O O O O O Si O Si O O Si Si O Si Si Si O O O Si O O O Si O O Si O Si Si O O O O O O O O Si O O O Si Si O Si Si Hf O O Hf Hf O Hf O O O O O O Hf O Hf O Hf Hf O O Hf Hf O O O O Hf O O Hf O O O O Hf Hf Hf O Hf O O O O O Hf O O O O O Hf O Hf Hf O Hf O O O Hf O Hf O O O O O Hf O O O O Gd O Gd Sm O O Sm O Sm O Sm Gd Gd O O O O O O", "tags": "10100011001001011011010010101011010110001111011001101101000110010101100012212221222112122222121212221112112111221111212111212122111122222121112111111111111111111111", "positions_angstrom": [[4.629, 8.096, 11.304], [5.356, 6.507, 5.79], [5.554, 1.558, 9.111], [4.18, 5.397, 5.629], [1.628, 4.806, 5.557], [1.114, 8.47, 7.724], [4.754, 2.384, 10.222], [8.111, 3.616, 11.754], [8.049, 5.33, 6.002], [6.78, 2.412, 8.454], [0.241, 1.984, 13.457], [6.089, 2.103, 5.938], [2.906, 4.525, 7.853], [3.556, 8.502, 14.781], [0.042, 10.028, 5.925], [10.339, 4.91, 11.836], [4.446, 6.692, 12.117], [6.75, 5.894, 5.196], [2.788, 5.637, 9.049], [5.681, 9.122, 12.012], [1.043, 8.726, 6.132], [5.295, 7.896, 9.821], [2.514, 9.02, 5.572], [9.442, 9.755, 8.258], [1.053, 1.685, 9.45], [4.476, 9.098, 7.476], [3.172, 8.842, 11.152], [7.927, 3.803, 6.51], [3.604, 9.568, 17.163], [8.487, 1.21, 6.707], [8.766, 4.976, 11.234], [2.922, 1.696, 13.161], [0.017, 8.71, 8.882], [0.619, 7.412, 12.281], [3.513, 2.834, 5.916], [4.506, 9.407, 15.717], [1.549, 0.991, 13.545], [0.571, 7.324, 5.471], [4.574, 1.642, 6.289], [4.758, 7.742, 8.31], [3.6, 3.423, 10.578], [10.28, 1.738, 10.395], [6.108, 0.247, 9.892], [6.471, 1.191, 12.377], [0.358, 5.767, 5.91], [2.186, 5.354, 12.545], [0.566, 9.07, 10.339], [5.62, 6.753, 7.372], [9.351, 6.058, 8.436], [1.51, 5.997, 10.028], [8.939, 4.996, 9.583], [4.083, 9.208, 5.895], [3.85, 4.936, 10.045], [1.024, 6.003, 11.607], [9.804, 0.37, 7.129], [9.621, 7.421, 9.24], [4.896, 7.964, 5.171], [0.142, 5.61, 7.531], [4.504, 1.344, 7.894], [8.162, 10.029, 11.51], [2.1, 0.464, 9.888], [0.369, 1.413, 7.834], [4.37, 0.25, 5.471], [3.805, 5.336, 12.791], [9.456, 5.36, 5.175], [1.323, 10.196, 12.492], [3.315, 7.041, 8.476], [1.869, 9.79, 10.983], [6.569, 10.383, 11.434], [8.207, 6.273, 7.322], [3.06, 4.377, 6.23], [7.349, 2.369, 6.918], [7.961, 9.508, 15.989], [9.884, 5.212, 23.773], [6.388, 8.019, 23.828], [8.341, 7.63, 19.327], [1.138, 9.17, 23.398], [9.886, 10.462, 23.774], [8.135, 3.919, 23.402], [4.007, 5.134, 14.352], [1.136, 7.7, 22.007], [1.134, 5.176, 21.815], [2.885, 5.212, 23.769], [2.72, 3.789, 19.621], [4.256, 2.262, 17.659], [2.886, 1.336, 22.299], [9.769, 1.281, 20.128], [8.138, 9.169, 23.402], [6.383, 2.769, 23.829], [6.385, 1.333, 22.304], [1.135, 3.92, 23.397], [8.134, 2.448, 22.016], [7.697, 2.865, 18.189], [2.887, 6.586, 22.299], [8.012, 0.313, 19.504], [4.644, 10.425, 21.816], [8.607, 0.474, 17.558], [2.887, 8.022, 23.824], [4.641, 5.176, 21.817], [4.636, 3.92, 23.399], [5.694, 4.157, 19.4], [6.223, 1.288, 20.239], [0.812, 10.357, 19.669], [8.137, 7.699, 22.013], [6.913, 9.118, 19.808], [8.586, 8.118, 17.364], [8.135, 5.173, 21.819], [4.688, 6.022, 19.582], [2.585, 7.689, 17.971], [4.293, 2.645, 19.62], [4.638, 7.7, 22.011], [9.884, 1.334, 22.302], [2.798, 6.386, 20.213], [10.096, 3.989, 16.204], [6.051, 8.914, 15.788], [6.659, 6.434, 20.162], [8.135, 10.424, 21.819], [6.502, 1.777, 16.856], [6.385, 5.21, 23.776], [4.538, 8.047, 19.14], [1.59, 0.268, 15.025], [1.258, 6.002, 18.054], [1.134, 10.425, 21.815], [2.703, 1.092, 16.585], [9.889, 8.022, 23.825], [4.985, 9.905, 19.552], [4.64, 9.17, 23.4], [1.134, 2.449, 22.008], [1.082, 5.047, 19.754], [8.243, 5.781, 18.209], [7.37, 0.88, 15.353], [9.863, 6.515, 20.209], [6.387, 6.584, 22.303], [4.636, 2.45, 22.01], [9.885, 6.585, 22.301], [6.386, 10.46, 23.778], [2.887, 10.462, 23.768], [5.696, 3.119, 15.56], [2.884, 2.772, 23.823], [4.009, 6.003, 17.699], [7.853, 4.486, 19.539], [3.246, 0.932, 20.076], [9.886, 2.772, 23.826], [9.574, 9.301, 19.617], [9.932, 3.917, 19.386], [10.081, 6.336, 16.707], [8.146, 6.356, 11.782], [1.418, 8.269, 14.52], [4.052, 4.296, 16.331], [0.635, 6.17, 14.828], [9.098, 8.801, 14.481], [9.887, 2.453, 17.713], [4.128, 3.815, 12.146], [8.962, 1.718, 12.032], [5.999, 0.218, 18.028], [9.032, 8.17, 12.36], [0.848, 4.06, 14.476], [4.998, 2.064, 13.711], [1.209, 0.993, 17.972], [4.462, 0.557, 15.375], [1.928, 8.835, 19.378], [2.36, 2.938, 15.813], [1.176, 8.12, 16.629], [2.131, 2.934, 9.957]]}, "structure_after_r2SCAN": {"cell_angstrom": [10.5, 10.5, 29.0], "elements": "Si Si Si O O O O O Si O O O O O O O O O Si O Si O O O Si O O O O O Si O Si O O Si Si O Si Si Si O O O Si O O O Si O O Si O Si Si O O O O O O O O Si O O O Si Si O Si Si Hf O O Hf Hf O Hf O O O O O O Hf O Hf O Hf Hf O O Hf Hf O O O O Hf O O Hf O O O O Hf Hf Hf O Hf O O O O O Hf O O O O O Hf O Hf Hf O Hf O O O Hf O Hf O O O O O Hf O O O O Gd O Gd Sm O O Sm O Sm O Sm Gd Gd O O O O O O", "tags": "10100011001001011011010010101011010110001111011001101101000110010101100012212221222112122222121212221112112111221111212111212122111122222121112111111111111111111111", "positions_angstrom": [[4.71, 8.111, 11.261], [5.356, 6.507, 5.79], [5.572, 1.524, 9.09], [4.18, 5.397, 5.629], [1.628, 4.806, 5.557], [1.114, 8.47, 7.724], [4.789, 2.316, 10.248], [8.139, 3.542, 11.738], [8.049, 5.33, 6.002], [6.78, 2.412, 8.454], [0.46, 2.01, 13.495], [6.089, 2.103, 5.938], [2.906, 4.525, 7.853], [3.902, 8.479, 14.513], [0.042, 10.028, 5.925], [10.364, 4.905, 11.767], [4.475, 6.737, 12.099], [6.75, 5.894, 5.196], [2.811, 5.624, 9.013], [5.795, 9.108, 11.934], [1.043, 8.726, 6.132], [5.361, 7.85, 9.789], [2.514, 9.02, 5.572], [9.442, 9.755, 8.258], [1.094, 1.689, 9.427], [4.476, 9.098, 7.476], [3.277, 8.875, 11.049], [7.927, 3.803, 6.51], [4.226, 9.574, 16.859], [8.487, 1.21, 6.707], [8.773, 4.902, 11.202], [3.048, 1.887, 12.934], [0.017, 8.71, 8.882], [0.858, 7.393, 12.063], [3.513, 2.834, 5.916], [4.957, 9.405, 15.288], [1.77, 1.054, 13.397], [0.571, 7.324, 5.471], [4.574, 1.642, 6.289], [4.758, 7.742, 8.31], [3.668, 3.425, 10.538], [10.389, 1.698, 10.452], [6.123, 0.162, 9.766], [6.65, 1.118, 12.177], [0.358, 5.767, 5.91], [2.296, 5.198, 12.223], [0.632, 9.101, 10.296], [5.62, 6.753, 7.372], [9.351, 6.058, 8.436], [1.469, 5.919, 9.871], [8.946, 4.961, 9.549], [4.083, 9.208, 5.895], [3.906, 4.937, 9.98], [1.077, 5.935, 11.454], [9.804, 0.37, 7.129], [9.626, 7.418, 9.268], [4.896, 7.964, 5.171], [0.142, 5.61, 7.531], [4.504, 1.344, 7.894], [8.278, 9.946, 11.282], [2.184, 0.457, 9.73], [0.369, 1.413, 7.834], [4.37, 0.25, 5.471], [3.862, 5.349, 12.673], [9.456, 5.36, 5.175], [1.499, 10.275, 12.354], [3.315, 7.041, 8.476], [1.975, 9.817, 10.856], [6.703, 10.301, 11.258], [8.207, 6.273, 7.322], [3.06, 4.377, 6.23], [7.349, 2.369, 6.918], [8.368, 9.614, 15.696], [10.33, 5.122, 23.222], [6.834, 7.929, 23.277], [8.69, 7.572, 18.893], [1.584, 9.08, 22.846], [10.332, 10.372, 23.223], [8.581, 3.83, 22.851], [3.802, 5.084, 14.242], [1.582, 7.61, 21.456], [1.58, 5.086, 21.264], [3.331, 5.123, 23.217], [3.262, 3.79, 18.903], [4.834, 2.023, 17.288], [3.332, 1.247, 21.747], [10.227, 1.191, 19.625], [8.584, 9.079, 22.85], [6.829, 2.68, 23.278], [6.831, 1.243, 21.752], [1.582, 3.83, 22.845], [8.58, 2.359, 21.464], [8.197, 2.744, 17.744], [3.333, 6.496, 21.747], [8.482, 0.253, 18.956], [5.09, 10.336, 21.265], [9.322, 0.333, 17.112], [3.333, 7.933, 23.273], [5.087, 5.087, 21.266], [5.082, 3.83, 22.848], [6.134, 4.145, 18.774], [6.637, 1.246, 19.664], [1.177, 10.161, 19.191], [8.583, 7.609, 21.461], [7.316, 9.101, 19.298], [8.855, 8.101, 16.967], [8.581, 5.083, 21.267], [5.159, 6.033, 19.098], [3.049, 7.666, 17.558], [4.813, 2.6, 19.222], [5.085, 7.611, 21.459], [10.33, 1.244, 21.75], [3.238, 6.325, 19.674], [10.382, 4.112, 15.795], [6.504, 8.969, 15.236], [7.094, 6.379, 19.682], [8.581, 10.334, 21.268], [6.91, 1.89, 16.4], [6.831, 5.12, 23.224], [5.006, 8.036, 18.767], [1.984, 0.25, 14.804], [1.834, 5.878, 17.477], [1.58, 10.336, 21.263], [3.164, 0.994, 16.302], [10.335, 7.932, 23.273], [5.449, 9.896, 18.891], [5.086, 9.08, 22.848], [1.58, 2.359, 21.456], [1.574, 4.996, 19.203], [8.598, 5.723, 17.738], [7.91, 1.064, 14.949], [10.321, 6.438, 19.641], [6.833, 6.494, 21.751], [5.083, 2.361, 21.458], [10.331, 6.495, 21.749], [6.832, 10.37, 23.226], [3.333, 10.373, 23.216], [5.979, 3.208, 15.192], [3.33, 2.682, 23.271], [4.549, 6.173, 17.226], [8.347, 4.391, 19.02], [3.715, 0.956, 19.599], [10.332, 2.682, 23.275], [9.952, 9.174, 19.183], [10.417, 3.88, 18.871], [10.433, 6.359, 16.349], [8.129, 6.27, 11.741], [1.691, 8.377, 14.232], [4.281, 4.241, 16.26], [0.914, 6.278, 14.452], [9.551, 8.959, 14.224], [10.489, 2.359, 17.146], [4.377, 3.908, 12.03], [9.051, 1.629, 12.215], [6.76, 0.118, 17.403], [9.202, 8.099, 12.159], [1.302, 4.122, 14.201], [5.223, 2.171, 13.369], [1.707, 0.793, 17.625], [4.811, 0.538, 14.932], [2.461, 8.772, 19.01], [2.542, 2.815, 15.786], [1.555, 8.196, 16.375], [2.196, 2.931, 9.944]]}, "notes_on_the_results": {"known_limit": "Where our DFT code holds a lanthanide's 4f shell in the core, it uses pslibrary's PAW files with an added f projector. That projector was set by agreement with VASP, so a repeat in VASP isn't wholly independent. "}, "run_times": ["melt and quench of 2 cells with the learned potential PET-MAD, 64 runs (164 atoms): 3,923 to 6,856 s each on 4 vCPUs (AMD EPYC).", "r²SCAN relaxation in VASP, 127 runs (164 atoms): 1,276 to 7,498 s each on 16 vCPUs (AMD EPYC, Intel Xeon).", "HSE06 single point in VASP, 4 runs (164 atoms): 1,474 to 2,266 s each on 16 vCPUs (AMD EPYC)."]}